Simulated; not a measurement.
{"formula": "BaMo2(PO4)3", "space_group": "R-3c", "property": "barrier to an atom's migration", "of": {"atom": "O", "mechanism": "interstitial", "path": "the easiest"}, "method": {"name": "a search for hops in the learned potential PET-OMat, which gave no path to be calculated in r²SCAN+U (U = 2.7 eV on Mo)", "program": "UPET 0.3.1 and ASE 3.30", "known_error": "For self-interstitials in our tests, plain r²SCAN was within 0.06 eV of the measured barrier in four pure metals, and 0.8 eV above it in platinum."}, "notes": ["Within one search, any second potential only recalculates the energies, with no atom moved, and its figures aren't given here.", "The remaining notes are on the crystal's structure and ground state.", "r²SCAN+U can choose the wrong magnetic order, or give one to a crystal that really has none."], "caution": "Some of these results are doubtful; see the notes after them.", "structure": {"cell": {"a": 8.637, "c": 23.912}, "sites": [["Ba", "6b", 0, 0, 0], ["Mo", "12c", 0, 0, 0.1507], ["P", "18e", 0.2872, 0, 0.25], ["O", "36f", 0.0248, 0.1946, 0.9057], ["O", "36f", 0.0473, 0.2168, 0.1979]], "relaxed_in": "r²SCAN+U (U = 2.7 eV on Mo)", "starting_structure": "a measured one from the Crystallography Open Database"}, "values": {"barrier_eV": null}, "ground_state": {"method": "r²SCAN+U", "program": "dft", "energy_above_hull_meV_per_atom": 22, "magnetic_order": "ferromagnetic", "kind_of_order_is_decided_in_this_method": false}, "notes_on_the_results": {"notes": ["No barrier is given, since the perfect crystal is unstable in the learned potential PET-OMat: relaxed from small random shifts, its atoms end up to 0.4 Å from their sites, and its energy falls by 13 meV per atom, which is too far for the search to follow hops between those sites. That rests on structures that the potential relaxed and DFT didn't.", "The remaining notes are on the crystal's structure and ground state.", "Its volume ends 6% larger than in the measured structure from which it began, which is beyond the usual error.", "The magnetic order is undecided, since the lowest states are too close to rank with confidence.", "In its magnetic order, a distortion strains the crystal by up to 0.7% and shifts atoms by up to 0.08 Å, which is averaged out in the structure that is given.", "The ground state's Fermi level lies about 0.2 eV below a gap of about 2.9 eV, with 2 holes between them for every 36 atoms.", "The crystal comes out as a metal with its U, which suits insulators: a U favours moments, and an order of charges or orbitals that would open a gap can be missed."]}, "run_times": {"this_property": ["The learned potential PET-OMat, relaxations and nudged elastic bands for an interstitial's hops, unfinished (73 atoms): 35 s on 16 vCPUs (AMD EPYC)."]}}